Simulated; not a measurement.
{"formula": "Ba4Y2Cu5PdO14", "space_group": "Pmmm", "property": "relaxed structure and formation energy", "method": {"name": "r²SCAN", "program": "dft", "known_error": "On oxides and halides in our tests, it missed measured formation enthalpies by 0.07 eV per atom and volumes by 1% on average. Its competing phases and elements may have used any of our builds. Put on one zero, their energies agreed within 0.13 meV per atom in nine of ten, but about one magnetic run in fifty ended in another state."}, "notes": ["A learned potential took the relaxation's first steps, and DFT finished it. No distortion of lower symmetry was looked for, except any that an order of spins or orbitals brings, so the crystal may be unstable against one.", "The hull is built from a list of measured and predicted phases of these elements, in the same method. Most of those were relaxed by a learned potential and then loosely by DFT, which in a few left the potential's cell as it was.", "In our tests the cohesive energies of 22 transition metals missed by 0.4 eV per atom on average, and a compound carries its elements' errors in proportion.", "The states at the Fermi level are averaged over about 0.1 eV.", "A label such as Ba1 counts that element's sites, in the structure's order.", "The relaxed crystal is itself among the listed phases, one from the Materials Project.", "r²SCAN binds monovalent Cu in oxides too weakly against divalent Cu and the metal, by about 0.1 eV for each Cu atom in our test against measurement. So it makes Cu₂O unstable against CuO and Cu, though the real one is stable.", "Without a U, r²SCAN can turn an insulating oxide or halide with moments into a metal.", "r²SCAN can give a metal moments that are too large, or that the real one lacks, and can choose the wrong order."], "caution": "Some of these results are doubtful; see the notes after them.", "values": {"formation_energy_eV_per_atom": -2.044, "energy_above_hull_meV_per_atom": 17, "cohesive_energy_eV_per_atom": 5.11, "band_gap_eV": 0.0, "states_at_fermi_level_per_eV_per_atom": 0.23, "unenhanced_sommerfeld_coefficient_mJ_per_K2_per_mol_of_atoms": 0.54, "density_g_per_cm3": 6.55, "volume_Å3_per_atom": 13.41, "magnetic_order": "ferrimagnetic", "kind_of_order_is_decided_in_this_method": false, "net_moment_μB_per_formula_unit": 0.72, "dimensions_of_bonding": 3, "is_polar": false, "nearest_neighbours_Å": {"Cu–O": 1.85, "Pd–O": 1.94, "Y–O": 2.38, "Ba–O": 2.73}, "neighbours": {"Ba1 and Ba2": "10 O at 2.73 to 3.00 Å", "Y": "8 O (2 at 2.38, 2 at 2.39 and 4 at 2.40 Å) [YO₈ cube]", "Cu1": "4 O (2 at 1.85 and 2 at 1.94 Å) [CuO₄ square]", "Cu2 and Cu3": "5 O (4 at 1.92 to 1.96 and 1 at 2.27 Å) [CuO₅ square pyramid]", "Pd": "4 O (2 at 1.94 and 2 at 2.02 Å) [PdO₄ square]", "O1": "2 Cu at 1.94 Å (180° apart) and 4 Ba at 2.84 Å", "O2": "2 Pd at 1.94 Å (180° apart) and 4 Ba at 2.96 Å", "O3, O4, O5 and O6": "2 Cu at 1.92 to 1.96 Å (164 to 166° apart), 2 Y at 2.38 to 2.40 Å and 2 Ba at 2.96 to 3.00 Å", "O7": "2 Cu at 1.85 and 2.27 Å (180° apart) and 4 Ba at 2.73 Å", "O8": "1 Pd at 2.02 Å, 1 Cu at 2.27 Å (Pd–O–Cu 180°) and 4 Ba at 2.73 Å"}, "shortest_distances_of_other_pairs_Å": {"Y–Cu": 3.2, "Cu–Cu": 3.37, "Ba–Cu": 3.38, "Ba–Pd": 3.54, "Ba–Y": 3.7, "Ba–Ba": 3.81, "Y–Y": 3.81, "Pd–Pd": 3.81}, "lowest_mixture_of_other_formulas": [{"formula": "Ba2YCu4O8", "space_group": "Cmmm", "share_of_atoms": 0.659, "formation_energy_eV_per_atom": -1.899, "structure_is_from": "the Materials Project"}, {"formula": "BaY2CuO5", "space_group": "Pnma", "share_of_atoms": 0.148, "formation_energy_eV_per_atom": -2.987, "structure_is_from": "the Materials Project"}, {"formula": "Ba4Pd3O9", "space_group": "P1", "share_of_atoms": 0.132, "formation_energy_eV_per_atom": -1.891, "structure_is_by_analogy": true}, {"formula": "BaPdO2", "space_group": "Pnma", "share_of_atoms": 0.044, "formation_energy_eV_per_atom": -1.825, "structure_is_from": "our own calculations"}, {"formula": "Ba2PdO3", "space_group": "Immm", "share_of_atoms": 0.017, "formation_energy_eV_per_atom": -2.196, "structure_is_from": "the Materials Project"}], "energy_above_that_mixture_meV_per_atom": 17}, "structure": {"cell": {"a": 3.812, "b": 3.882, "c": 23.561}, "sites": [["Ba", "2q", 0, 0, 0.0896], ["Ba", "2q", 0, 0, 0.404], ["Y", "2q", 0, 0, 0.2467], ["Cu", "1f", 0.5, 0.5, 0], ["Cu", "2t", 0.5, 0.5, 0.1749], ["Cu", "2t", 0.5, 0.5, 0.3181], ["Pd", "1h", 0.5, 0.5, 0.5], ["O", "1b", 0.5, 0, 0], ["O", "1d", 0.5, 0, 0.5], ["O", "2r", 0, 0.5, 0.1865], ["O", "2r", 0, 0.5, 0.3067], ["O", "2s", 0.5, 0, 0.1866], ["O", "2s", 0.5, 0, 0.3079], ["O", "2t", 0.5, 0.5, 0.0785], ["O", "2t", 0.5, 0.5, 0.4143]], "relaxed_in": "r²SCAN", "before_relaxation": {"source": "a calculated one from the Materials Project", "space_group": "Pmmm", "cell": {"a": 3.832, "b": 3.949, "c": 24.021}, "sites": [["Ba", "2q", 0, 0, 0.0898], ["Ba", "2q", 0, 0, 0.4058], ["Y", "2q", 0, 0, 0.2484], ["Cu", "1f", 0.5, 0.5, 0], ["Cu", "2t", 0.5, 0.5, 0.1767], ["Cu", "2t", 0.5, 0.5, 0.3206], ["Pd", "1h", 0.5, 0.5, 0.5], ["O", "1b", 0.5, 0, 0], ["O", "1d", 0.5, 0, 0.5], ["O", "2r", 0, 0.5, 0.1895], ["O", "2r", 0, 0.5, 0.3074], ["O", "2s", 0.5, 0, 0.1886], ["O", "2s", 0.5, 0, 0.3091], ["O", "2t", 0.5, 0.5, 0.0782], ["O", "2t", 0.5, 0.5, 0.4149]]}}, "notes_on_the_results": {"notes": ["Through its 10 O, Ba1 shares faces with 4 Ba, 1 Y and 4 Cu, edges with 1 Ba and 4 Cu, and corners with 6 Ba and 4 Y. Through its 10 O, Ba2 shares faces with 4 Ba, 1 Y and 4 Cu, edges with 1 Ba and 4 Pd, and corners with 6 Ba and 4 Y. Through its 8 O, Y shares faces with 2 Ba, edges with 4 Y and 8 Cu, and corners with 8 Ba. Through its 4 O, Cu1 shares edges with 8 Ba, and corners with 4 Cu (Cu–O–Cu 180°). Through its 5 O, Cu2 shares faces with 4 Ba, edges with 4 Y, and corners with 5 Cu (Cu–O–Cu 164 to 180°). Through its 5 O, Cu3 shares faces with 4 Ba, edges with 4 Y, and corners with 4 Cu (Cu–O–Cu 164 to 166°) and 1 Pd. Through its 4 O, Pd shares edges with 8 Ba, and corners with 2 Cu and 2 Pd (Pd–O–Pd 180°).", "The formation energy is relative to bcc Ba, hcp Y (ferromagnetic in r²SCAN, unlike the real metal; the moments lower that metal by about 40 meV per Y atom), fcc Cu, fcc Pd (ferromagnetic in r²SCAN, unlike the real metal; the moments lower that metal by about 10 meV per Pd atom) and O₂ molecules.", "Another structure of this formula, one from the Materials Project in space group Fmmm, lies 4 meV per atom above the crystal, which counts as a tie, and has nearly the same volume.", "The magnetic order is undecided, since the lowest states are too close to rank with confidence."]}, "run_times": {"relaxation_and_ground_state": ["The learned potential PET-MAD, first guess at the structure, which DFT may not use (26 atoms): 18 s on 4 vCPUs (Intel Xeon).", "r²SCAN single point, 2 runs (26 atoms): 34 s (56 k-points, light settings) and 69 s (30 k-points, spin-polarised) on 4 vCPUs (Intel Xeon).", "r²SCAN single point, 17 runs (spin-polarised): from 9 s (26 atoms, 56 k-points, light settings) to 2.4 min (52 atoms, 196 k-points) on 16 vCPUs, summing to 9.8 min.", "r²SCAN relaxation, 2 runs (spin-polarised): 34 s (26 atoms, 112 k-points, 6 steps) and 69 s (52 atoms, 64 k-points, 5 steps) on 16 vCPUs (AMD EPYC).", "r²SCAN single point, 4 runs (52 atoms, spin-polarised, light settings): from 36 s (40 k-points) to 81 s (35 k-points) on 16 vCPUs, summing to 3.8 min.", "r²SCAN single point with band energies (52 atoms, 196 k-points, bands at 68 k-points, spin-polarised): 4.5 min on 16 vCPUs (Intel Xeon).", "Together these used 5.4 vCPU-hours."]}}